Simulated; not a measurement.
{"formula": "Pb4Cu(SO4)2(OH)6", "space_group": "P-1", "property": "electric field gradients and quadrupole couplings", "method": {"name": "r²SCAN+U (U = 3 eV on Cu)", "program": "dft", "known_error": "In our tests on 74 crystals, none a known magnet or with a U, 83 quadrupole couplings lay typically 10% from the measured ones, but small ones can be far off, and in four salts with nearly degenerate d orbitals Fe's Mössbauer splittings were mostly 1.6 to 3 times too large."}, "notes": ["The gradients are for atoms at rest. Vzz is the tensor's principal value of largest size. A coupling is the size of eQVzz/h, for the isotope's tabulated quadrupole moment Q (Stone, IAEA, INDC(NDS)-0833, 2021). A site's number counts its element's sites in the structure's order.", "Spin–orbit coupling is left out, which can move the gradients at and beside Pb. In our tests it moved some heavy elements' by next to nothing, and Bi's in Bi₂Se₃ by over half.", "We haven't compared a gradient at Pb1 and Pb2 with measurement, so the known error doesn't cover it.", "The gradients are those of the magnetic state, whose order, uneven filling of the orbitals or slight distortion can give a site a gradient or an asymmetry that the structure's symmetry forbids. Where it makes a site's atoms differ, the largest is given. An NQR line leaves out the hyperfine field of that order, which would split it.", "Our tests had no ²H. Where water or a CH₃, NH₃ or NH₄ group turns, a measured coupling is an average, and can be far smaller.", "The remaining notes are on the crystal's structure and ground state.", "In our tests on ten oxides and oxychlorides of divalent Cu, the gap in r²SCAN with a U missed measured ones by 0.4 eV on average, and was from 1.0 too narrow to 0.4 too wide.", "r²SCAN+U can choose the wrong magnetic order, or give one to a crystal that really has none.", "Where Cu is beyond divalent, the gap and the moments can be false: r²SCAN with a U gave both to LaCuO₃, whose films are paramagnetic metals (Wang et al., arXiv:2504.07369, 2025)."], "caution": "Some of these results are doubtful; see the notes after them.", "structure": {"cell": {"a": 5.819, "b": 7.979, "c": 7.982, "alpha": 111.92, "beta": 97.65, "gamma": 100.12}, "sites": [["Pb", "2i", 0.3693, 0.2552, 0.4883], ["Pb", "2i", 0.4424, 0.7291, 0.9537], ["Cu", "1a", 0, 0, 0], ["H", "2i", 0.1576, 0.3446, 0.1946], ["H", "2i", 0.1809, 0.59, 0.5494], ["H", "2i", 0.2184, 0.9199, 0.7499], ["S", "2i", 0.06, 0.7374, 0.2767], ["O", "2i", 0.0846, 0.8097, 0.482], ["O", "2i", 0.1706, 0.5777, 0.2158], ["O", "2i", 0.1871, 0.8856, 0.2275], ["O", "2i", 0.1977, 0.3178, 0.811], ["O", "2i", 0.2103, 0.2325, 0.1861], ["O", "2i", 0.2759, 0.957, 0.8815], ["O", "2i", 0.3221, 0.5638, 0.6031]], "relaxed_in": "r²SCAN+U (U = 3 eV on Cu)", "starting_structure": "a measured one from the Crystallography Open Database"}, "values": {"sites": {"Pb1": {"Vzz_1e21_V_per_m2": -25.5, "asymmetry": 0.16}, "Pb2": {"Vzz_1e21_V_per_m2": -13.3, "asymmetry": 0.16}, "Cu": {"Vzz_1e21_V_per_m2": -14.2, "asymmetry": 0.01, "Vzz_axis": "at 88° to its shortest bond (to O)", "isotope": "63Cu", "quadrupole_coupling_size_MHz": 75.4, "highest_NQR_line_MHz": 37.7}, "H1": {"Vzz_1e21_V_per_m2": 3.61, "asymmetry": 0.02, "isotope": "2H", "quadrupole_coupling_size_MHz": 0.25, "highest_NQR_line_MHz": 0.188}, "H2": {"Vzz_1e21_V_per_m2": 4.25, "asymmetry": 0.01, "isotope": "2H", "quadrupole_coupling_size_MHz": 0.294, "highest_NQR_line_MHz": 0.221}, "H3": {"Vzz_1e21_V_per_m2": 3.98, "asymmetry": 0.02, "isotope": "2H", "quadrupole_coupling_size_MHz": 0.275, "highest_NQR_line_MHz": 0.208}, "S": {"Vzz_1e21_V_per_m2": -0.71, "asymmetry": 0.85, "isotope": "33S", "quadrupole_coupling_size_MHz": 1.2, "highest_NQR_line_MHz": 0.667}, "O1": {"Vzz_1e21_V_per_m2": 13.4, "asymmetry": 0.18, "isotope": "17O", "quadrupole_coupling_size_MHz": 8.32, "highest_NQR_line_MHz": 2.48}, "O2": {"Vzz_1e21_V_per_m2": 13.2, "asymmetry": 0.11, "isotope": "17O", "quadrupole_coupling_size_MHz": 8.2, "highest_NQR_line_MHz": 2.45}, "O3": {"Vzz_1e21_V_per_m2": 13.2, "asymmetry": 0.08, "isotope": "17O", "quadrupole_coupling_size_MHz": 8.18, "highest_NQR_line_MHz": 2.45}, "O4": {"Vzz_1e21_V_per_m2": 13.5, "asymmetry": 0.03, "isotope": "17O", "quadrupole_coupling_size_MHz": 8.35, "highest_NQR_line_MHz": 2.5}, "O5": {"Vzz_1e21_V_per_m2": 8.78, "asymmetry": 0.44, "isotope": "17O", "quadrupole_coupling_size_MHz": 5.44, "highest_NQR_line_MHz": 1.58}, "O6": {"Vzz_1e21_V_per_m2": 9.6, "asymmetry": 0.35, "isotope": "17O", "quadrupole_coupling_size_MHz": 5.94, "highest_NQR_line_MHz": 1.74}, "O7": {"Vzz_1e21_V_per_m2": 11.0, "asymmetry": 0.3, "isotope": "17O", "quadrupole_coupling_size_MHz": 6.82, "highest_NQR_line_MHz": 2.01}}}, "ground_state": {"method": "r²SCAN+U", "program": "dft", "energy_above_hull_meV_per_atom": 0, "magnetic_order": "ferromagnetic", "kind_of_order_is_decided_in_this_method": false}, "notes_on_the_results": {"notes": ["By Löwdin's projections, Cu's d orbitals hold 9.25 electrons, and dxy + dx²−y² − (dxz + dyz)/2 − dz² is −0.68, with z along the axis of Vzz. These counts move charge from anions to cations, so they compare only between sites with like neighbours, and to about 0.03 electron. A positive imbalance makes Vzz more positive, but uneven p orbitals, which aren't counted, often outweigh it.", "Where the asymmetry is near 1, Vzz's sign and axis say little.", "The remaining notes are on the crystal's structure and ground state.", "The magnetic order is undecided, since the lowest states are too close to rank with confidence.", "The electrons with a U may settle in several states, and this is the lowest that a search found in this cell."]}, "run_times": {"this_property": ["r²SCAN+U single point with electric field gradients (27 atoms, 140 k-points, spin-polarised): 71 s on 16 vCPUs (AMD EPYC).", "r²SCAN+U single point (27 atoms, 140 k-points, spin-polarised): 74 s on 16 vCPUs (AMD EPYC).", "Together these used 39 vCPU-minutes."]}}